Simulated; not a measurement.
{"formula": "Rh2Zn2Ga", "space_group": "P4/mbm", "property": "orbital make-up of the electronic states", "method": {"name": "r²SCAN, with Löwdin's projections of the states", "program": "our DFT code", "known_error": "In our tests on 61 crystals, our DFT code and VASP agreed within 0.05 eV on a centre and 1 point on a share nine times in ten, but another choice of orbitals often changes a share by 10 to 60% of itself, and typically moves a centre by 0.1 eV, or by 0.3 for an early metal's d and 0.7 for a metal's p."}, "notes": ["Our DFT code projects the states on free atoms' orbitals, made orthogonal by Löwdin's method, and our own script averages over energy, so counts and shares are approximate.", "A shell's centre is the mean energy of the middle 80% of its filled states, over all its element's atoms, and its marks are the means around their 10% and 90% points. Its count includes its share of the bonds, so a formally empty shell has one too.", "In our tests against measurement (in arXiv:1505.05245 and arXiv:2007.11150), r²SCAN put the d states of Zn and Cd 1.6 to 3.2 eV too high.", "Energies are from the Fermi level, and states are counted down to −12 eV, or −17 for Zn 3d, Ga 4s and Ga 4p. A shell may have gaps between its marks, so its centre is a mean and needn't be a level. Weight in a distant band can pull a mark far out, and the centre too.", "Densities of states are of both spins, and are converged to about 5%, except beside narrow peaks and in dips. Those at the Fermi level are averaged over about 0.1 eV, so beside a steep edge they take in its tail.", "The rest of the states lies in shells that aren't named, such as most elements' outer s, or in no orbital, as between the atoms. Most metals' empty p shells aren't projected on, so their neighbours' counts and shares take in part of that weight."], "structure": {"cell": {"a": 6.295, "c": 3.751}, "sites": [["Rh", "4g", 0.15, 0.65, 0], ["Zn", "4h", 0.3498, 0.8498, 0.5], ["Ga", "2a", 0, 0, 0]], "relaxed_in": "r²SCAN", "starting_structure": "a calculated one from the Alexandria database"}, "values": {"filled_shells": {"Rh 4d": {"electrons_per_atom": 8.7, "centre_eV": -2.73, "lower_mark_eV": -5.1, "upper_mark_eV": -1.2}, "Zn 3d": {"electrons_per_atom": 10.0, "centre_eV": -7.3, "lower_mark_eV": -7.7, "upper_mark_eV": -6.7}, "Ga 4s": {"electrons_per_atom": 1.3, "centre_eV": -7.13, "lower_mark_eV": -9.1, "upper_mark_eV": -3.4}, "Ga 4p": {"electrons_per_atom": 2.3, "centre_eV": -4.03, "lower_mark_eV": -7.2, "upper_mark_eV": -1.4}}, "states_at_the_fermi_level_per_eV_per_atom": 0.31, "mean_states_per_eV_per_atom_in_ranges_from_the_fermi_level": {"−1.5 to 0 eV": 0.53, "−0.3 to 0 eV": 0.26, "0 to 0.3 eV": 0.36, "0 to 1.5 eV": 0.37}, "shares_at_the_fermi_level_percent": {"Rh 4d": 47, "Ga 4p": 16, "Ga 4s": 4, "Zn 3d": 1, "the rest": 32}, "states_at_the_fermi_level_per_eV_per_atom_of_its_element": {"Rh 4d": 0.36, "Zn 3d": 0.006, "Ga 4s": 0.062, "Ga 4p": 0.24}}, "ground_state": {"method": "r²SCAN", "program": "our DFT code", "energy_above_hull_meV_per_atom": 116, "magnetic_order": "none"}, "notes_on_the_results": {"notes": ["Within 1.5 eV of the Fermi level the density of states, per eV and atom and averaged over about 0.1 eV, is highest (1.31) at −1.25 eV. Within 1.5 eV of the Fermi level it is lowest (0.13) at −0.50 eV."]}, "run_times": {"this_property": ["Our DFT code, r²SCAN single point with density of states (10 atoms, 360 k-points, 2,178-point k-mesh for the density of states): 18 s on 16 vCPUs (AMD EPYC)."]}}